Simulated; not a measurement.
{"formula": "CaTiGeO5", "space_group": "C2/c", "property": "spin–orbit splittings at the band edges", "method": {"name": "r²SCAN with spin–orbit coupling", "program": "dft", "known_error": "In our tests on 11 semiconductors with no atom heavier than tellurium, r²SCAN's split-off energies were typically 5% under the measured ones (in Carrier and Wei, arXiv:cond-mat/0403409), while its gaps are usually too narrow, and its spin splittings have had only one test against measurement (Sakano et al., arXiv:1205.3005)."}, "notes": ["The bands, and so the gap, were made self-consistent with spin–orbit coupling, with no atom moved.", "The crystal has an inversion, which with time reversal keeps every level twofold, so no band's spins are split.", "Coordinates of k are in the reciprocal axes of the conventional cell.", "The remaining notes are on the crystal's structure and ground state.", "In a wide-gap oxide of Ti, V, Nb, Ta, Mo or W, the gap in r²SCAN is typically 0 to 15% below the measured edge of absorption, by our tests."], "structure": {"cell": {"a": 6.668, "b": 8.882, "c": 7.132, "beta": 113.66}, "sites": [["Ca", "4e", 0, 0.3257, 0.25], ["Ti", "4a", 0, 0, 0], ["Ge", "4e", 0, 0.6815, 0.25], ["O", "4e", 0, 0.067, 0.25], ["O", "8f", 0.1056, 0.2087, 0.6066], ["O", "8f", 0.1901, 0.4423, 0.9212]], "relaxed_in": "r²SCAN", "starting_structure": "a calculated one from the Materials Project"}, "values": {"r²SCAN_gap_without_the_coupling_eV": 3.27, "r²SCAN_gap_with_the_coupling_eV": 3.27, "valence_top_at": "near k = (0.36, 0.01, −0.33)", "conduction_bottom_at": "Γ", "valence_spin_splitting_meV": 0, "valence_spin_splitting_coefficient_α_eV_Å": 0, "conduction_spin_splitting_meV": 0, "conduction_spin_splitting_coefficient_α_eV_Å": 0}, "ground_state": {"method": "r²SCAN", "program": "dft", "energy_above_hull_meV_per_atom": 0, "magnetic_order": "none"}, "notes_on_the_results": {"notes": ["Without the coupling, neither edge is a threefold level that lies clear of the other bands, so no split-off energy is given."]}, "run_times": {"this_property": ["r²SCAN+SOC single point with band energies (16 atoms, 48 k-points, with a search for the band edges): 2.3 min on 16 vCPUs (AMD EPYC)."]}}